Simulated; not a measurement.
{"material": "amorphous SiO₂/largely crystalline HfO₂ with an oxide layer of P, at 10.9×10¹⁴ cations/cm²", "family": "thinner and thicker dipole layers between amorphous silica and largely crystalline hafnia", "design": {"dopant": "P", "codopant": null, "share": 50, "cations": 12}, "added_cations_1e14_per_cm2": {"P": 10.88}, "method": "Learned potentials made this structure. NEP89 quenched the two films, and PET-MAD relaxed them, and then, with every mass set to 25 u, melted the middle of the stack at 5000 K, held it at 3200 K for 4.5 ps, cooled it to 1400 K in 9 ps and then to 100 K, and relaxed it. r²SCAN at 500 eV (PAW, Γ point, dipole correction) then relaxed it for up to 12 steps, towards 0.12 eV/Å. Atoms tagged 0 stayed where the potentials put them, and those tagged 2 moved as one body. The undoped stacks' and crystalline oxides' values were calculated beforehand in the DFT code, with the same PAW files. A threshold shift is the vacuum step of a blank, which is the same stack with a layer of HfO₂, less this stack's. In trials with P alone, at eight cations a cell, no chain of bonds joined the silica to the hafnia in 3 of 16 cells. The shift of such a cell is that of two separate faces with the oxide between them, and not of a bonded gate stack. The blank's layer has as many cations as this one. What HSE06 adds to the blank is taken from a blank with eight. No cell was tested for whether bonds still join the silica to the hafnia.", "check_against_measurements": "At this dose the method failed its check. With La, Al and Y, mean shifts from the blank were 0.37 V off, where predicting no shift gives 0.29, though the three came out in the measured order. From the stack with no layer, which wasn't the check's zero, they were 0.20 V off. The measured values were interpolated or scaled from other doses, and the other elements and quantities are unchecked at this one. No measured shift was compared for P.", "limits": "There is no silicon channel, gate metal or fixed charge, and the layer was put at the interface by hand. The potentials have no explicit long-range electrostatics. PET-MAD's energies favour large dipoles more than r²SCAN's do, so it probably exaggerates differences between layers. The slab's free faces can set its gap. The melt's height is fixed by an assumed volume for each oxide, which the added thickness mostly repeats.", "note": "This is one small glass. Its step scatters from glass to glass by 0.6 to 1.2 V, depending on the layer, so only the mean of many is a prediction. A state's shares are as the DFT code divides it among the atoms, and another division would give other shares.", "zero_of_the_shifts": "The blank only adds HfO₂ to HfO₂, which should shift nothing, yet its vacuum step lies 0.41 ± 0.05 V from that of the stack with no layer, for an unknown cause. So the zero of these shifts is unsure by about that much, and those from the blank were mostly more negative than the measured ones.", "threshold_shift_of_all_cells_V": {"mean": -1.039, "standard_error": 0.156, "cells": 119, "mean_from_the_stack_with_no_layer": -0.634}, "r2SCAN": {"vacuum_step_hafnia_less_silica_eV": 1.417, "slab_gap_eV": 2.863, "highest_filled_state_shares": {"O": 0.96, "Si": 0.0, "Hf": 0.04, "P": 0.0}, "lowest_empty_state_shares": {"O": 0.7, "Si": 0.3, "Hf": 0.0, "P": 0.0}, "threshold_shift_V": -2.756, "largest_force_left_eV_per_angstrom": 0.468, "dopants": {"P": {"effective_coordination_number": 3.85, "oxygen_bond_angstrom": 1.535, "share_of_its_oxygens_on_Si": 0.23, "share_of_its_oxygens_on_Hf": 0.56}}, "Si_O_Si_bridges": 43, "oxygens_on_one_Si": 10, "O_O_bonds": 0}, "structure_from_the_learned_potentials": {"cell_angstrom": [10.5, 10.5, 32.0], "elements": "O O O O O O O O O O Si O O Si O Si O Si Si Si O O Si O Si Si O O O O O O O O O Si Si Si Si O O O O Si Si Si Si O O O O O O Si O Si Si Si O Si Si O O O Si O O O O O O O Hf O O Hf O O O Hf Hf O Hf O Hf Hf Hf Hf O Hf O O Hf O O O Hf Hf Hf O O O O O O O O O O O O Hf Hf O Hf Hf O O O Hf O O Hf O O O O O Hf O O O O O O Hf O O Hf O O O O Hf O P P O P O O O O O P P O P P O O P O O P O O P O O O O O O O O O O O O O O P O P O", "tags": "000000101001100110010111001110000001011111110011010100101011101010111111111211222211112211212122112222211112221211221211111121212122122122112222111111111111111111111111111111111111111111", "positions_angstrom": [[5.554, 1.892, 6.116], [6.562, 4.452, 5.608], [10.26, 9.547, 7.553], [0.335, 1.472, 8.672], [4.855, 10.169, 7.48], [3.696, 0.195, 5.14], [8.855, 4.557, 11.598], [0.95, 10.071, 5.226], [0.189, 6.486, 10.449], [6.982, 8.707, 7.581], [5.445, 3.518, 6.41], [7.996, 7.456, 17.602], [4.366, 0.18, 11.274], [2.313, 3.588, 6.044], [0.058, 5.784, 7.819], [3.569, 7.018, 9.51], [1.598, 6.344, 15.978], [0.138, 5.9, 6.204], [1.889, 1.726, 8.276], [2.73, 8.314, 12.02], [4.656, 7.613, 8.385], [2.315, 6.16, 8.912], [1.497, 7.786, 16.68], [8.185, 3.767, 9.184], [2.177, 0.62, 5.6], [10.296, 10.442, 8.882], [5.113, 2.57, 10.917], [1.764, 9.593, 12.331], [9.353, 2.22, 10.875], [8.821, 9.131, 5.522], [3.919, 3.954, 5.952], [5.776, 3.847, 8.0], [0.394, 7.495, 5.854], [2.238, 0.575, 7.208], [6.264, 9.827, 5.34], [5.909, 10.17, 11.224], [7.304, 8.705, 5.968], [3.751, 1.627, 10.866], [0.797, 5.615, 9.225], [2.208, 4.282, 14.62], [8.792, 0.098, 9.491], [6.504, 5.357, 10.217], [3.114, 8.281, 10.434], [4.69, 2.963, 12.481], [7.601, 5.665, 6.05], [6.919, 4.729, 8.804], [8.652, 0.8, 10.957], [4.012, 8.254, 13.002], [7.612, 5.646, 7.672], [4.129, 5.957, 10.604], [9.173, 5.46, 5.603], [9.599, 0.101, 12.08], [2.057, 3.175, 7.591], [10.387, 9.056, 6.01], [0.597, 9.685, 10.079], [5.102, 0.3, 5.996], [5.462, 5.614, 11.419], [5.566, 8.991, 8.346], [0.342, 4.12, 9.762], [0.258, 9.568, 11.681], [9.351, 3.677, 10.271], [7.103, 7.134, 5.513], [5.178, 4.492, 12.581], [1.957, 2.213, 5.177], [0.331, 6.781, 12.032], [1.336, 4.87, 5.694], [5.985, 9.331, 9.86], [9.409, 8.802, 19.134], [3.159, 2.391, 12.22], [10.079, 8.185, 12.191], [2.842, 1.606, 9.57], [7.085, 0.772, 11.319], [1.35, 3.386, 21.726], [1.348, 1.689, 23.118], [3.018, 4.438, 20.802], [1.362, 7.316, 25.328], [8.104, 7.286, 22.88], [5.053, 4.529, 22.97], [8.362, 5.951, 26.804], [10.112, 4.652, 26.433], [4.864, 2.067, 25.331], [4.864, 5.948, 26.8], [8.812, 8.172, 21.153], [5.591, 6.348, 20.897], [5.034, 3.82, 17.408], [6.565, 5.925, 22.696], [6.61, 9.9, 26.43], [6.615, 4.655, 26.431], [1.91, 4.409, 23.212], [6.414, 2.656, 22.256], [6.61, 8.428, 25.038], [1.865, 9.558, 22.236], [1.361, 2.066, 25.332], [4.875, 7.193, 23.162], [1.361, 8.756, 26.853], [8.36, 0.698, 26.808], [7.93, 1.049, 16.824], [9.851, 1.006, 22.696], [10.11, 9.902, 26.431], [3.113, 3.177, 25.047], [10.112, 3.178, 25.045], [8.359, 8.757, 26.85], [4.865, 3.508, 26.857], [6.266, 0.528, 15.585], [6.384, 2.102, 18.09], [7.664, 4.325, 22.187], [6.141, 4.955, 18.492], [4.858, 0.698, 26.803], [10.112, 8.427, 25.041], [3.112, 8.429, 25.041], [3.011, 2.039, 21.025], [8.361, 7.316, 25.326], [4.946, 8.33, 21.265], [8.035, 0.636, 18.829], [4.861, 7.316, 25.326], [3.113, 4.652, 26.433], [6.223, 1.009, 20.615], [1.363, 5.947, 26.801], [10.079, 2.447, 21.308], [3.372, 5.636, 22.747], [8.332, 6.215, 20.221], [4.035, 9.634, 17.133], [6.703, 6.705, 19.119], [4.966, 7.517, 18.125], [8.363, 3.509, 26.858], [9.17, 9.936, 21.882], [10.109, 5.899, 24.845], [8.15, 1.884, 23.172], [8.362, 2.065, 25.333], [4.8, 1.889, 23.188], [1.361, 3.505, 26.86], [3.104, 0.65, 24.846], [5.25, 3.328, 20.698], [3.112, 5.901, 24.847], [10.108, 0.649, 24.848], [3.25, 0.64, 22.759], [4.861, 8.756, 26.854], [6.609, 0.65, 24.847], [9.05, 4.338, 20.583], [6.827, 8.476, 20.422], [1.359, 0.697, 26.805], [6.614, 5.9, 24.843], [6.615, 3.178, 25.044], [3.11, 9.903, 26.431], [3.345, 4.84, 16.853], [3.88, 8.536, 18.279], [5.067, 1.293, 15.075], [7.713, 2.795, 20.148], [5.552, 8.03, 13.244], [2.455, 7.913, 18.013], [1.896, 6.966, 12.382], [10.039, 3.219, 13.52], [10.439, 7.977, 17.005], [3.864, 0.21, 14.925], [7.038, 1.599, 19.483], [2.102, 4.834, 15.959], [5.301, 1.946, 13.666], [9.095, 8.508, 17.7], [1.651, 8.055, 21.95], [7.795, 2.542, 15.307], [10.219, 5.764, 13.156], [3.818, 3.198, 20.303], [3.936, 9.222, 19.613], [9.657, 2.233, 17.046], [2.922, 10.237, 16.143], [9.037, 4.538, 16.189], [1.613, 7.193, 23.22], [7.758, 4.046, 15.344], [2.068, 0.76, 16.713], [6.459, 4.548, 15.877], [3.725, 3.031, 18.801], [8.044, 4.728, 13.94], [9.661, 4.214, 18.574], [6.198, 9.288, 12.564], [0.286, 4.913, 21.089], [4.602, 9.815, 22.422], [5.898, 7.827, 14.636], [0.934, 4.079, 16.848], [4.581, 2.363, 15.998], [8.752, 9.724, 16.789], [0.392, 7.838, 21.147], [2.153, 8.935, 15.663], [9.394, 4.434, 13.064], [2.937, 7.396, 21.293], [9.963, 3.707, 17.205], [6.003, 6.894, 12.251]]}, "structure_after_r2SCAN": {"cell_angstrom": [10.5, 10.5, 32.0], "elements": "O O O O O O O O O O Si O O Si O Si O Si Si Si O O Si O Si Si O O O O O O O O O Si Si Si Si O O O O Si Si Si Si O O O O O O Si O Si Si Si O Si Si O O O Si O O O O O O O Hf O O Hf O O O Hf Hf O Hf O Hf Hf Hf Hf O Hf O O Hf O O O Hf Hf Hf O O O O O O O O O O O O Hf Hf O Hf Hf O O O Hf O O Hf O O O O O Hf O O O O O O Hf O O Hf O O O O Hf O P P O P O O O O O P P O P P O O P O O P O O P O O O O O O O O O O O O O O P O P O", "tags": "000000101001100110010111001110000001011111110011010100101011101010111111111211222211112211212122112222211112221211221211111121212122122122112222111111111111111111111111111111111111111111", "positions_angstrom": [[5.554, 1.892, 6.116], [6.562, 4.452, 5.608], [10.26, 9.547, 7.553], [0.335, 1.472, 8.672], [4.855, 10.169, 7.48], [3.696, 0.195, 5.14], [8.852, 4.698, 11.526], [0.95, 10.071, 5.226], [0.212, 6.617, 10.399], [6.982, 8.707, 7.581], [5.445, 3.518, 6.41], [8.134, 8.411, 17.54], [4.414, 0.361, 11.226], [2.313, 3.588, 6.044], [0.058, 5.784, 7.819], [3.548, 7.104, 9.504], [1.734, 7.129, 15.972], [0.138, 5.9, 6.204], [1.889, 1.726, 8.276], [2.783, 8.509, 11.95], [4.656, 7.613, 8.385], [2.314, 6.236, 8.887], [1.65, 8.566, 16.679], [8.183, 3.777, 9.189], [2.177, 0.62, 5.6], [10.296, 10.442, 8.882], [5.136, 2.778, 10.845], [1.79, 9.762, 12.281], [9.418, 2.302, 10.863], [8.821, 9.131, 5.522], [3.919, 3.954, 5.952], [5.776, 3.847, 8.0], [0.394, 7.495, 5.854], [2.238, 0.575, 7.208], [6.264, 9.827, 5.34], [5.939, 10.32, 11.167], [7.304, 8.705, 5.968], [3.786, 1.811, 10.862], [0.807, 5.692, 9.223], [2.38, 5.216, 14.421], [8.798, 0.158, 9.473], [6.502, 5.468, 10.154], [3.145, 8.435, 10.352], [4.78, 3.195, 12.428], [7.601, 5.665, 6.05], [6.919, 4.729, 8.804], [8.673, 0.903, 10.921], [4.075, 8.492, 12.907], [7.612, 5.646, 7.672], [4.112, 6.063, 10.596], [9.173, 5.46, 5.603], [9.586, 0.179, 12.05], [2.057, 3.175, 7.591], [10.387, 9.056, 6.01], [0.581, 9.692, 10.075], [5.102, 0.3, 5.996], [5.491, 5.806, 11.362], [5.566, 8.991, 8.346], [0.363, 4.205, 9.775], [0.265, 9.66, 11.69], [9.369, 3.758, 10.267], [7.103, 7.134, 5.513], [5.242, 4.723, 12.538], [1.957, 2.213, 5.177], [0.429, 6.903, 11.978], [1.336, 4.87, 5.694], [5.978, 9.401, 9.845], [9.606, 9.768, 19.054], [3.25, 2.582, 12.228], [10.131, 8.27, 12.218], [2.835, 1.695, 9.588], [7.094, 0.943, 11.21], [1.508, 4.505, 21.656], [1.486, 2.816, 23.061], [3.236, 5.526, 20.772], [1.511, 8.486, 25.296], [8.242, 8.414, 22.79], [5.224, 5.65, 22.965], [8.51, 7.12, 26.772], [10.261, 5.821, 26.401], [5.013, 3.236, 25.299], [5.013, 7.117, 26.768], [8.947, 9.3, 21.081], [5.75, 7.428, 20.846], [5.199, 4.662, 17.363], [6.744, 7.03, 22.655], [6.759, 11.069, 26.398], [6.763, 5.824, 26.399], [2.035, 5.544, 23.136], [6.534, 3.797, 22.392], [6.759, 9.597, 25.006], [2.03, 10.655, 22.189], [1.51, 3.235, 25.3], [5.058, 8.328, 23.106], [1.509, 9.926, 26.821], [8.509, 1.868, 26.776], [8.09, 1.866, 16.879], [9.99, 2.138, 22.665], [10.259, 11.071, 26.399], [3.262, 4.346, 25.015], [10.261, 4.347, 25.013], [8.508, 9.926, 26.818], [5.014, 4.677, 26.825], [6.4, 1.177, 15.712], [6.459, 2.975, 18.087], [7.798, 5.416, 22.024], [6.133, 6.005, 18.349], [5.007, 1.867, 26.771], [10.261, 9.596, 25.009], [3.261, 9.598, 25.009], [3.183, 3.123, 21.012], [8.51, 8.485, 25.294], [5.109, 9.438, 21.265], [8.184, 1.579, 18.858], [5.01, 8.485, 25.294], [3.262, 5.821, 26.401], [6.752, 2.303, 20.786], [1.511, 7.116, 26.769], [10.188, 3.601, 21.284], [3.517, 6.756, 22.742], [8.468, 7.299, 20.107], [3.892, 10.733, 17.236], [6.79, 7.719, 19.067], [5.131, 8.661, 18.02], [8.512, 4.678, 26.826], [9.35, 11.053, 21.821], [10.258, 7.068, 24.813], [8.322, 3.049, 23.168], [8.511, 3.234, 25.301], [4.887, 3.034, 23.182], [1.51, 4.674, 26.828], [3.253, 1.819, 24.814], [5.452, 4.367, 20.699], [3.261, 7.07, 24.815], [10.256, 1.818, 24.816], [3.371, 1.751, 22.743], [5.01, 9.925, 26.822], [6.758, 1.819, 24.815], [9.247, 5.456, 20.465], [6.952, 9.563, 20.318], [1.508, 1.866, 26.773], [6.762, 7.069, 24.811], [6.763, 4.348, 25.012], [3.259, 11.072, 26.399], [3.503, 5.585, 16.682], [3.949, 9.536, 18.282], [5.239, 1.927, 15.112], [8.087, 4.028, 19.566], [5.606, 8.223, 13.162], [2.599, 8.757, 18.008], [1.988, 7.14, 12.27], [9.907, 3.356, 13.482], [10.595, 8.786, 16.976], [4.014, 0.894, 14.909], [7.328, 2.723, 19.445], [2.262, 5.636, 15.807], [5.528, 2.333, 13.612], [9.281, 9.396, 17.646], [1.794, 9.155, 21.916], [7.876, 3.266, 15.362], [10.411, 5.802, 13.027], [4.016, 4.269, 20.307], [3.992, 10.2, 19.62], [9.74, 3.162, 17.157], [2.907, 11.081, 16.029], [9.175, 5.333, 16.04], [1.745, 8.322, 23.201], [7.876, 4.768, 15.314], [1.945, 1.64, 16.271], [6.606, 5.35, 15.801], [3.893, 4.047, 18.808], [8.14, 5.208, 13.809], [10.024, 5.381, 18.396], [6.274, 9.487, 12.52], [0.512, 6.019, 20.908], [4.773, 10.992, 22.318], [5.945, 7.96, 14.54], [1.09, 4.779, 16.562], [4.774, 3.124, 15.871], [8.999, 10.619, 16.722], [0.533, 8.939, 21.118], [2.295, 9.681, 15.625], [9.402, 4.623, 12.995], [3.082, 8.467, 21.288], [10.146, 4.617, 17.13], [6.031, 7.135, 12.097]]}, "run_times": ["melt and quench of 2 cells with the learned potential PET-MAD, 64 runs (186 atoms): 3,452 to 8,199 s each on 4 vCPUs (AMD EPYC, Intel Xeon).", "r²SCAN relaxation, 126 runs (186 atoms): 158 to 898 s each on 16 vCPUs (AMD EPYC, Intel Xeon).", "HSE06 single point, 4 runs (186 atoms): 742 to 1,096 s each on 16 vCPUs (AMD EPYC)."]}